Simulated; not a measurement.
{"formula": "RbMgBr3", "space_group": "P6_3/mmc", "property": "relaxed structure and formation energy", "method": {"name": "r²SCAN+rVV10", "program": "dft"}, "notes": ["A learned potential took the relaxation's first steps, and DFT finished it. No distortion of lower symmetry was looked for, except any that an order of spins or orbitals brings, so the crystal may be unstable against one.", "The hull is built from a list of measured and predicted phases of these elements, in the same method. Most of those were relaxed by a learned potential and then loosely by DFT, which in a few left the potential's cell as it was.", "The formation energy is relative to bcc Rb, hcp Mg and solid Br₂.", "The gap of a halide in r²SCAN+rVV10 is typically 25 to 35% too narrow, by our tests."], "structure": {"cell": {"a": 7.399, "c": 6.412}, "sites": [["Rb", "2c", "1/3", "2/3", 0.25], ["Mg", "2a", 0, 0, 0], ["Br", "6h", 0.835, 0.67, 0.25]], "relaxed_in": "r²SCAN+rVV10", "before_relaxation": {"source": "a calculated one, made by putting other elements into a structure from the Materials Project or the Crystallography Open Database and relaxing it with the learned potential PET-OMat", "space_group": "P6_3/mmc", "cell": {"a": 7.645, "c": 6.571}, "sites": [["Rb", "2c", "1/3", "2/3", 0.25], ["Mg", "2a", 0, 0, 0], ["Br", "6h", 0.839, 0.678, 0.25]]}}, "values": {"formation_energy_eV_per_atom": -1.848, "energy_above_hull_meV_per_atom": 0, "cohesive_energy_eV_per_atom": 3.27, "band_gap_eV": 4.72, "gap_is_direct": true, "least_direct_gap_eV": 4.72, "density_g_per_cm3": 3.82, "volume_Å3_per_atom": 30.4, "magnetic_order": "none", "dimensions_of_bonding": 3, "is_polar": false, "nearest_neighbours_Å": {"Mg–Br": 2.65, "Rb–Br": 3.7}, "neighbours": {"Rb": "12 Br (6 at 3.70 and 6 at 3.86 Å) [RbBr₁₂ anticuboctahedron]", "Mg": "6 Br at 2.65 Å [MgBr₆ octahedron]", "Br": "2 Mg at 2.65 Å (74° apart) and 4 Rb (2 at 3.70 and 2 at 3.86 Å)"}, "shortest_distances_of_other_pairs_Å": {"Mg–Mg": 3.21}, "lowest_mixture_of_other_formulas": [{"formula": "Rb4MgBr6", "space_group": "R-3c", "share_of_atoms": 0.55, "formation_energy_eV_per_atom": -1.931, "structure_is_from": "Alexandria"}, {"formula": "MgBr2", "space_group": "P-3m1", "share_of_atoms": 0.45, "formation_energy_eV_per_atom": -1.71, "structure_is_from": "the Materials Project"}], "energy_above_that_mixture_meV_per_atom": -16}, "notes_on_the_results": {"notes": ["Through its 6 Br, Mg shares faces with 2 Mg. That count leaves out Rb.", "Another structure of this formula, one built by analogy with a form of RbMgCl₃, in space group P6_3/mmc too but with its atoms arranged differently, lies 10 meV per atom above the crystal.", "The relaxed crystal is itself among the listed phases, one built by analogy with a form of CsMgBr₃.", "No moments survive from a start with parallel spins.", "The band gap is direct, at Γ."], "on_the_method": {"known_error": "On compounds with a large volume per atom in our tests, it missed measured formation enthalpies by 0.06 eV per atom and volumes by 1.7% on average. Its competing phases and elements may have used any of our builds. Put on one zero, their energies agreed within 0.13 meV per atom in nine of ten, but about one magnetic run in fifty ended in another state."}}, "run_times": {"relaxation_and_ground_state": ["r²SCAN+rVV10 single point, 2 runs (10 atoms): 9 s (36 k-points, spin-polarised) and 11 s (150 k-points) on 4 vCPUs (Intel Xeon).", "r²SCAN+rVV10 relaxation (10 atoms, 36 k-points, 5 steps): 13 s on 4 vCPUs (Intel Xeon).", "r²SCAN+rVV10 single point with band energies, 2 runs (10 atoms, 36 k-points): 6 s (bands at 3 k-points) and 18 s (bands at 40 k-points) on 4 vCPUs (Intel Xeon).", "Together these used 3.8 vCPU-minutes."]}}